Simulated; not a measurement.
{"material": "amorphous Al₄₃Si₂₁Hf₁₈Ta₁₈ oxide", "nominal_atomic_percent": {"Al": 14.96, "Hf": 6.26, "O": 65.22, "Si": 7.3, "Ta": 6.26}, "how_its_cells_were_made": "The learned potential PET-MAD-S 1.6 cooled 6 melts of about 101 atoms (starting temperature 3000 to 3400 K) at 66 to 75 K/ps, with its pressure corrected to DFT's, to 45% of their starting temperature, and then to 300 K in a few ps. VASP, in r²SCAN+rVV10 without spin, then relaxed each glass's atoms and volume at 0 K. Springs kept the hot anions from pairing. So fast a quench leaves more disorder than a real glass has, and the composition may really crystallise or unmix.", "cell": "Number 1 of 6. One cell's values scatter about the glass's.", "atoms_in_the_cell": {"Al": 15, "Hf": 6, "O": 66, "Si": 7, "Ta": 7}, "structure": {"method": "A learned potential's quench, last relaxed in r²SCAN+rVV10 by our DFT code.", "cubic_cell_side_angstrom": 10.865, "positions_angstrom": {"Al": [[4.46, 0.57, 7.2], [9.53, 3.49, 7.99], [1.28, 8.67, 1.08], [2.86, 0.11, 9.25], [4.63, 2.94, 8.69], [6.93, 10.1, 1.27], [9.61, 9.75, 3.13], [10.54, 2.4, 1.17], [2.8, 9.48, 3.53], [4.95, 7.16, 9.85], [10.16, 0.95, 5.64], [8.05, 10.01, 9.71], [1.05, 5.28, 0.95], [2.25, 5.33, 5.67], [0.86, 1.75, 7.63]], "Hf": [[8.27, 4.1, 5.25], [7.26, 2.38, 0.13], [8.11, 1.45, 3.38], [10.67, 6.2, 7.14], [4.13, 8.47, 6.72], [0.21, 7.17, 3.45]], "O": [[2.45, 4.18, 1.21], [6.69, 8.18, 3.61], [7.81, 3.5, 7.17], [9.72, 3.17, 4.11], [5.28, 4.24, 1.96], [3.32, 6.8, 5.94], [3.45, 9.99, 7.9], [1.31, 9.55, 10.46], [6.69, 5.45, 5.55], [8.14, 10.44, 2.45], [6.35, 1.86, 1.95], [1.73, 5.25, 7.46], [3.46, 1.59, 8.37], [5.29, 4.4, 7.89], [2.9, 9.18, 1.73], [5.3, 9.99, 1.78], [7.89, 4.24, 0.04], [4.54, 8.72, 10.45], [8.84, 2.13, 1.55], [4.16, 9.25, 4.62], [4.57, 7.04, 8.14], [8.72, 5.77, 4.18], [9.89, 0.43, 3.95], [4.08, 6.07, 0.04], [0.17, 1.1, 0.18], [8.1, 8.3, 8.92], [10.7, 8.04, 7.9], [0.75, 2.54, 2.56], [1.6, 3.78, 4.66], [2.34, 0.31, 3.63], [1.24, 5.53, 10.02], [6.56, 6.62, 10.16], [8.9, 7.13, 6.52], [10.2, 10.22, 6.4], [9.13, 6.57, 0.04], [8.3, 1.52, 5.59], [9.93, 4.43, 6.48], [9.59, 4.99, 8.94], [8.36, 2.23, 9.19], [7.91, 10.57, 7.97], [4.14, 2.52, 3.45], [7.8, 9.17, 5.7], [5.86, 7.59, 6.03], [7.73, 8.82, 0.36], [9.76, 10.15, 9.55], [5.51, 10.14, 6.57], [1.07, 1.51, 5.88], [3.77, 1.32, 5.78], [6.41, 0.46, 4.15], [5.33, 2.98, 10.36], [0.34, 5.14, 2.81], [9.95, 1.81, 7.34], [10.44, 4.16, 0.52], [1.65, 8.31, 3.99], [5.82, 1.68, 7.78], [9.39, 8.19, 3.98], [0.75, 3.23, 8.59], [10.81, 9.13, 2.08], [1.12, 6.97, 1.46], [3.86, 4.48, 5.66], [1.16, 0.44, 8.76], [6.85, 3.17, 3.96], [0.69, 6.27, 5.33], [7.14, 0.3, 10.68], [3.21, 3.93, 9.41], [3.59, 0.22, 10.81]], "Si": [[5.59, 2.96, 2.91], [1.76, 4.49, 8.93], [0.28, 10.74, 10.05], [0.33, 3.71, 3.59], [9.25, 4.98, 10.54], [7.88, 7.45, 10.33], [4.11, 9.77, 0.72]], "Ta": [[7.69, 7.21, 4.91], [9.18, 9.0, 7.28], [5.02, 5.64, 6.56], [7.7, 1.58, 7.47], [2.65, 1.88, 4.5], [6.09, 9.67, 4.76], [4.1, 4.33, 0.44]]}}, "density": {"method": "The volume that VASP's r²SCAN+rVV10 gave after the learned potential's quench.", "known_error": "It was 4% from the measured density (root mean square) in 45 oxide glasses and dense films.", "g_per_cm3": 5.17}, "thermal_conductivity": {"method": "Calculated by the harmonic theory of Allen and Feldman, in r²SCAN+rVV10 without spin, by our plane-wave PAW DFT code. That relaxed the cell's atoms again at its volume, to 0.003 eV/Å, and found its force constants by perturbation theory, at 500 eV and Γ. They were interpolated to 4×4×4 wavevectors, with the long-ranged forces of the Born charges. A mode's diffusivity sums its couplings to the others by the heat flux, and we gave that sum's delta function a Gaussian's standard deviation of 1.4 meV, which is four spacings of the lower half of the modes. The modes have Bose–Einstein statistics, and the structure is frozen at every temperature. Anharmonicity, the long free paths of sound waves, any electrons' heat and a film's interfaces are left out.", "known_error": "It usually reads low, and it failed its check on films. For about 55 bulk oxide glasses at room temperature, it gave a median 0.8 of the measured value, and 0.65 to 1.1 for eight in ten. About a quarter of those were measured as diffusivities, which we multiplied by our own heat capacities. For 19 oxide and nitride films the median was 0.8 too, but that range was 0.5 to 1.6, and it predicted the changes between one laboratory's films no better than assuming none. In–Zn and In–Ga–Zn oxides read 0.45 to 0.75, and no oxide of Hf or Zr could be checked. Other temperatures are nearly unchecked, and the cold values can be much lower still, as Si₃N₄'s was at 100 K.", "at_300_k_w_per_m_k": 0.797, "along_x_y_and_z_at_300_k_w_per_m_k": [0.813, 0.837, 0.741], "by_temperature_w_per_m_k": {"100 K": 0.362, "150 K": 0.52, "200 K": 0.641, "250 K": 0.73, "300 K": 0.797, "400 K": 0.884, "500 K": 0.936, "600 K": 0.968}}, "dielectric_response": {"method": "Perturbation theory in r²SCAN+rVV10 by our DFT code, on a shifted 2×2×2 mesh, with the ions' part from the harmonic modes at Γ. One soft mode can dominate that part in a cell.", "known_error": "These weren't themselves checked against measurements. In 356 oxide cells both constants were a median 2% above those of a method in VASP, whose static constant erred by about 25% against measured oxides. That one was 1.6 to 1.8 times too high for five of nine films with much La or Zr, and only 0.4 to 0.6 of the four highest measured constants, those of Nb₂O₅, SrTa₂O₆, LaLuO₃ and a bismuth borate.", "electronic_dielectric_constant": 3.17, "static_dielectric_constant": 10.1, "mean_born_charges_e": {"Al": 2.96, "Hf": 4.71, "O": -2.0, "Si": 3.41, "Ta": 5.06}}, "run_times": ["r²SCAN+rVV10 relaxation, perturbation theory with a field and Allen–Feldman sums in our DFT code (101 atoms): 452 s on 16 vCPUs (AMD EPYC)."]}